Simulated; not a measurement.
{"formula": "Bi2Mo2O9", "space_group": "P2_1/c", "property": "the electronic and static permittivities, Born charges and optical vibrations at Γ", "method": {"name": "the dielectric response, starting from the crystal as relaxed in revPBE+D3", "program": "our DFT code", "run_in": "revPBE+D3", "as_run": ["Our DFT code calculated the response to a field and the vibrations at Γ by perturbation theory in revPBE+D3, for the relaxed crystal."], "by_quantity": ["birefringence: revPBE+D3, of the electrons alone, at long wavelengths; in size", "refractive index: revPBE+D3, of the electrons alone, at long wavelengths"], "in_general": "Perturbation theory gives the electronic permittivity and, except in most magnets, the Born charges. Where it can't take the ground state's functional, another stands in. Harmonic vibrations give the ions' part. Against measurements, r²SCAN's electronic permittivity was typically 5% off (HSE06's 2%), at worst 31% high or 66% low, and the top frequency 3%. Across 120 crystals, r²SCAN's static permittivity was typically 4% off below 20, and 21% above. Our DFT code gives the electrons' response and force constants. A repeat uses VASP. Our own scripts take slopes where runs give only forces or Berry phases, impose symmetry and sum rules, find the modes, and apply Gonze and Lee's formulas."}, "notes": ["Our DFT code calculated the response to a field and the vibrations at Γ by perturbation theory in revPBE+D3, for the relaxed crystal."], "caution": "Some of these results are doubtful; see the notes after them.", "structure": {"cell": {"a": 11.91, "b": 10.85, "c": 16.875, "beta": 134.73}, "sites": [["Bi", "4e", 0.0035, 0.1238, 0.2451], ["Bi", "4e", 0.3383, 0.6242, 0.2527], ["Bi", "4e", 0.3446, 0.6216, 0.6022], ["Bi", "4e", 0.3576, 0.1185, 0.6003], ["Mo", "4e", 0.0032, 0.6248, 0.9201], ["Mo", "4e", 0.0058, 0.6272, 0.5882], ["Mo", "4e", 0.3295, 0.6236, 0.9182], ["Mo", "4e", 0.3355, 0.1302, 0.9186], ["O", "4e", 0.0853, 0.2408, 0.6823], ["O", "4e", 0.0844, 0.5054, 0.9007], ["O", "4e", 0.0941, 0.0058, 0.9074], ["O", "4e", 0.0962, 0.745, 0.6933], ["O", "4e", 0.1395, 0.201, 0.0398], ["O", "4e", 0.1504, 0.054, 0.5993], ["O", "4e", 0.1585, 0.5629, 0.6037], ["O", "4e", 0.1672, 0.6891, 0.0564], ["O", "4e", 0.2094, 0.5128, 0.81], ["O", "4e", 0.216, 0.2508, 0.9005], ["O", "4e", 0.2187, 0.745, 0.909], ["O", "4e", 0.2218, 0.009, 0.8188], ["O", "4e", 0.4343, 0.5476, 0.0465], ["O", "4e", 0.4452, 0.0632, 0.0544], ["O", "4e", 0.4537, 0.6938, 0.9055], ["O", "4e", 0.4534, 0.1884, 0.9002], ["O", "4e", 0.4701, 0.7372, 0.7524], ["O", "4e", 0.4767, 0.0037, 0.7488]], "relaxed_in": "revPBE+D3", "starting_structure": "a measured one from the Crystallography Open Database"}, "values": {"electronic_permittivity": 5.34, "static_permittivity": null, "refractive_index": 2.311, "birefringence": 0.052, "lowest_optical_vibration_at_Γ_in_cm⁻¹": 39, "highest_vibration_at_Γ_without_the_longitudinal_shift_in_cm⁻¹": 900, "highest_vibration_at_Γ_with_the_longitudinal_shift_in_cm⁻¹": 903}, "notes_on_the_results": {"notes": ["Electronic permittivity ε∞, with the ions held: 5.44 along b, and from 5.20 to 5.39 in the plane of a and c, with a mean of 5.34. Well below the gap and above the vibrations, the mean gives a refractive index of 2.311, and the birefringence is 0.052.", "Born charges in e, as means over directions, with their range over an element's sites: Bi +4.97 to +6.05, Mo +4.81 to +5.18, O −2.62 to −1.64.", "The static permittivity is too unsure to count as a result. It rests on a soft polar vibration, at about 64 cm⁻¹, which may need a finer k-mesh than this calculation has. As calculated, the static permittivity would be 32.8 along b, and from 26.7 to 34.2 in the plane of a and c, with a mean of 31.2. The lowest vibration that adds 0.1 or more is at 39 cm⁻¹ (kinetic energy 78% Bi, 12% O and 11% Mo). The polar vibrations' mean frequency, weighted by what each adds and taken over inverse squares, is only roughly 79 cm⁻¹.", "Optical vibrations at Γ, without the longitudinal shift, run from 39 to 900 cm⁻¹, and number 309. The lowest one's kinetic energy is 93% Bi, and the highest one's 87% O and 13% Mo. With the field that a long polar wave brings, the highest frequency in any direction is 903 cm⁻¹."], "on_the_method": {"caveats": ["The static permittivity is too unsure to count as a result. It rests on a soft polar vibration, at about 64 cm⁻¹, which may need a finer k-mesh than this calculation has.", "D3's coefficients change steeply with this crystal's size, which may have given it a false cell, energy, modulus or magnetic order."]}}, "run_times": {"this_calculation": ["Our DFT code, revPBE+D3 DFPT Γ-point phonons, permittivity and Born charges with their ground state (104 atoms, 12 k-points, further k-points of its own for the field's response): 61 min on 16 vCPUs (AMD EPYC)."]}}